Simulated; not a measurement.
{"formula": "Rb2CdPaSe4", "space_group": "P2/m", "property": "magnetic ground state among collinear orders", "method": {"name": "r²SCAN+rVV10", "program": "dft", "known_error": "On compounds of Ce, Yb and the actinides in our tests, it told rightly whether a magnet has a net moment or is an antiferromagnet in 29 of 41, and gave moments to 30 of 43 that have no magnetic order. Its competing phases and elements may have used any of our builds. Put on one zero, their energies agreed within 0.13 meV per atom in nine of ten, but about one magnetic run in fifty ended in another state."}, "notes": ["The moments are spins alone, and a site's is that within a sphere whose radius is about 0.4 of its atom's shortest bond.", "The values with spin–orbit coupling rest on a further run, with no atom moved and the spins started along c. All the others leave it out.", "Few compounds of Pa have been made, so a missing competing phase is likelier than usual.", "A partly filled 5f shell has several states in r²SCAN, and a calculation can end in one that is up to 0.1 eV per atom above the lowest, with another gap and another ranking of the magnetic orders.", "The moments on protactinium are the spins alone, without the orbital moment, which opposes the spin and is usually as large or larger. The real moments on protactinium, and their order, may be quite different, or they may vanish.", "The fillings of the 5f orbitals in these states weren't compared, so some of the difference between them may not be a coupling of the spins.", "r²SCAN puts the filled 5f levels of protactinium too high and the empty ones too low, so the real gap may be much wider than r²SCAN's.", "With spin–orbit coupling a gap in r²SCAN+rVV10 is usually too narrow, so it needn't be nearer the real one than the gap without."], "caution": "Some of these results are doubtful; see the notes after them.", "structure": {"cell": {"a": 7.248, "b": 4.242, "c": 8.322, "beta": 108.27}, "sites": [["Rb", "1a", 0, 0, 0], ["Rb", "1e", 0.5, 0.5, 0], ["Cd", "1f", 0, 0.5, 0.5], ["Pa", "1g", 0.5, 0, 0.5], ["Se", "2m", 0.2303, 0, 0.6903], ["Se", "2n", 0.2754, 0.5, 0.2952]], "relaxed_in": "r²SCAN+rVV10", "starting_structure": "a calculated one from the Alexandria database"}, "values": {"magnetic_order": "antiferromagnetic", "kind_of_order_is_decided_in_this_method": true, "net_moment_μB_per_formula_unit": 0.0, "site_moments_μB": {"Pa": [0.98, -0.98]}, "with_spin_orbit": {"sizes_of_spin_moments_μB": {"Pa": 0.9}}, "without_it_on_the_same_k_points": {"sizes_of_spin_moments_μB": {"Pa": 0.98}}, "list_of_orders": [{"order": "the ground state's order (spins opposed in half of the Pa–Pa pairs at 4.19 Å, none at 7.26 Å and none at 8.33 Å)", "energy_meV_per_magnetic_atom": -119}, {"order": "parallel spins", "energy_meV_per_magnetic_atom": 0}, {"order": "spins opposed in none of the Pa–Pa pairs at 4.19 Å, none at 7.26 Å and all at 8.33 Å", "energy_meV_per_magnetic_atom": 0.2}, {"order": "spins opposed in none of the Pa–Pa pairs at 4.19 Å, all at 7.26 Å and none at 8.33 Å", "energy_meV_per_magnetic_atom": 0.3}, {"order": "spins opposed in all of the Pa–Pa pairs at 4.19 Å, none at 7.26 Å and all at 8.33 Å", "energy_meV_per_magnetic_atom": 10.8}]}, "ground_state": {"method": "r²SCAN+rVV10", "program": "dft", "energy_above_hull_meV_per_atom": 30}, "notes_on_the_results": {"notes": ["By their coarse meshes of k-points, the list's energies can be several meV off.", "Spins are opposed in half of the Pa–Pa pairs at 4.24 Å. The spins form (010) layers 4.2 Å apart, two up and two down.", "This is the lowest state found from ten collinear starts. The list's distances and energies, per Pa, are from rougher runs with fewer k-points, on the structure relaxed from parallel spins. With the two compared states relaxed and with the full k-points, this state lies 118 meV per Pa below parallel spins. The list leaves out further states, from +0.7 up. In the list, the states at +0.2 and +0.3 are metals.", "The ground state's band edges weren't searched for again with spin–orbit coupling, so its gap with that may be too wide."]}}